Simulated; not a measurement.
{"formula": "VCu6Zn5", "space_group": "Cmmm", "property": "orbital make-up of the electronic states", "method": {"name": "r²SCAN, with Löwdin's projections of the states", "program": "our DFT code", "known_error": "In our tests on 61 crystals, our DFT code and VASP agreed within 0.05 eV on a centre and 1 point on a share nine times in ten, but another choice of orbitals often changes a share by 10 to 60% of itself, and typically moves a centre by 0.1 eV, or by 0.3 for an early metal's d and 0.7 for a metal's p."}, "notes": ["Our DFT code projects the states on free atoms' orbitals, made orthogonal by Löwdin's method, and our own script averages over energy, so counts and shares are approximate.", "A shell's centre is the mean energy of the middle 80% of its filled states, over all its element's atoms, and its marks are the means around their 10% and 90% points. Its count includes its share of the bonds, so a formally empty shell has one too.", "In our tests against measurement (in arXiv:1505.05245 and arXiv:2007.11150), r²SCAN put the d states of Zn and Cd 1.6 to 3.2 eV too high.", "Energies are from the Fermi level, and states are counted down to −12 eV, or −17 for V 3d and Zn 3d. A shell may have gaps between its marks, so its centre is a mean and needn't be a level. Weight in a distant band can pull a mark far out, and the centre too.", "Densities of states are of both spins, and are converged to about 5%, except beside narrow peaks and in dips. Those at the Fermi level are averaged over about 0.1 eV, so beside a steep edge they take in its tail.", "The remaining notes are on the crystal's structure and ground state.", "r²SCAN can give a metal moments that are too large, or that the real one lacks, and can choose the wrong order."], "caution": "Some of these results are doubtful; see the notes after them.", "values": {"filled_shells": {"V 3d": {"electrons_per_atom": 4.1, "centre_eV": -1.71, "lower_mark_eV": -4.6, "upper_mark_eV": -0.3}, "Cu 3d": {"electrons_per_atom": 9.8, "centre_eV": -3.45, "lower_mark_eV": -4.5, "upper_mark_eV": -2.6}, "Zn 3d": {"electrons_per_atom": 10.0, "centre_eV": -7.72, "lower_mark_eV": -8.1, "upper_mark_eV": -7.1}}, "states_at_the_fermi_level_per_eV_per_atom": 0.28, "mean_states_per_eV_per_atom_in_ranges_from_the_fermi_level": {"−1.5 to 0 eV": 0.42, "−0.3 to 0 eV": 0.33, "0 to 0.3 eV": 0.3, "0 to 1.5 eV": 0.34}, "shares_at_the_fermi_level_percent": {"V 3d": 32, "Cu 3d": 13, "Zn 3d": 1, "the rest": 54}, "states_at_the_fermi_level_per_eV_per_atom_of_its_element": {"V 3d": 1.09, "Cu 3d": 0.073, "Zn 3d": 0.007}}, "structure": {"cell": {"a": 4.093, "b": 12.234, "c": 6.051}, "sites": [["V", "2a", 0, 0, 0], ["Cu", "4l", 0, 0.5, 0.2569], ["Cu", "8n", 0, 0.1685, 0.2523], ["Zn", "2d", 0, 0, 0.5], ["Zn", "4i", 0, 0.3357, 0], ["Zn", "4j", 0, 0.3341, 0.5]], "relaxed_in": "r²SCAN", "starting_structure": "a calculated one from the Alexandria database"}, "ground_state": {"method": "r²SCAN", "program": "our DFT code", "energy_above_hull_meV_per_atom": 50, "magnetic_order": "antiferromagnetic"}, "notes_on_the_results": {"notes": ["Within 1.5 eV of the Fermi level the density of states, per eV and atom and averaged over about 0.1 eV, is highest (0.50) at −0.75 eV. Within 1.5 eV of the Fermi level it is lowest (0.28) at the Fermi level.", "The rest of the states lies in shells that aren't named, such as most elements' outer s, or in no orbital, as between the atoms. At the Fermi level it is so large that the named shells are a poor description. Most metals' empty p shells aren't projected on, so their neighbours' counts and shares take in part of that weight.", "The remaining notes are on the crystal's structure and ground state.", "In its magnetic order, a distortion strains the crystal by up to 0.3%, which is averaged out in the structure that is given."]}, "run_times": {"this_property": ["Our DFT code, r²SCAN single point with density of states (24 atoms, 6×6×6 k-mesh, 1,100-point k-mesh for the density of states, spin-polarised): 8.7 min on 16 vCPUs (AMD EPYC)."]}}